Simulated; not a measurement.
{"formula": "PbZrO3", "space_group": "R-3c", "property": "infrared spectrum", "method": {"name": "r²SCAN, from the harmonic vibrations at Γ and the Born charges", "program": "dft", "known_error": "In our tests of r²SCAN on 200 measured infrared and Raman lines of 41 crystals, half of the frequencies were within 1.6% and nine in ten within 7%, soft ones worst, but no intensity was compared with a measurement."}, "notes": ["By symmetry, the optical modes are A1g + 4Eg, seen in Raman spectra alone; 3A2u + 5Eu, seen in infrared spectra alone; and 2A1u + 3A2g, seen in neither.", "Only a few kinds of bond are examined in naming a mode's motion, so it may also stretch others.", "The lines are at their harmonic, transverse frequencies, and a negative one is imaginary. Stability away from Γ wasn't calculated. Intensities are areas, averaged over directions and for a mole of the formula as it's written. A relative one has the largest as 100, and is null where symmetry forbids the line. Brackets give the direction of the field that is absorbed. Only the main shares of the kinetic energy are given.", "The values leave out spin–orbit coupling.", "The remaining notes are on the crystal's structure and ground state.", "The gap in r²SCAN is typically 20 to 30% too narrow, by our tests.", "With spin–orbit coupling a gap in r²SCAN is usually too narrow, so it needn't be nearer the real one than the gap without."], "caution": "Some of these results are doubtful; see the notes after them.", "structure": {"cell": {"a": 5.864, "c": 14.259}, "sites": [["Pb", "6a", 0, 0, 0.25], ["Zr", "6b", 0, 0, 0], ["O", "18e", 0.4346, 0, 0.25]], "relaxed_in": "r²SCAN", "starting_structure": "a calculated one from the Open Quantum Materials Database"}, "values": {"infrared_active_lines": 8, "strongest_line_cm-1": null, "as_calculated_for_the_unstable_structure": {"strongest_line_cm-1": 190, "its_intensity_km_per_mol": 1425, "total_intensity_km_per_mol": 7419, "highest_polar_longitudinal_frequency_cm-1": 649, "lines": [{"frequency_cm-1": -80, "symmetry": "A2u (∥ c)", "relative_intensity": 51, "raman_active": false, "kinetic_energy": "O 61%, Pb 31%"}, {"frequency_cm-1": -30, "symmetry": "Eg", "relative_intensity": null, "raman_active": true, "kinetic_energy": "Pb 54%, O 46%"}, {"frequency_cm-1": 19, "symmetry": "A2g", "relative_intensity": null, "raman_active": false, "kinetic_energy": "Pb 97%"}, {"frequency_cm-1": 30, "symmetry": "Eu (⊥ c)", "relative_intensity": 97, "raman_active": false, "kinetic_energy": "O 57%, Pb 31%"}, {"frequency_cm-1": 110, "symmetry": "Eg", "relative_intensity": null, "raman_active": true, "kinetic_energy": "O 55%, Pb 45%"}, {"frequency_cm-1": 172, "symmetry": "Eu (⊥ c)", "relative_intensity": 57, "raman_active": false, "kinetic_energy": "O 46%, Zr 46%"}, {"frequency_cm-1": 177, "symmetry": "A2u (∥ c)", "relative_intensity": 56, "raman_active": false, "kinetic_energy": "Zr 63%, O 27%"}, {"frequency_cm-1": 190, "symmetry": "Eu (⊥ c)", "relative_intensity": 100, "raman_active": false, "kinetic_energy": "O 82%, Zr 18%"}, {"frequency_cm-1": 252, "symmetry": "A1g", "relative_intensity": null, "raman_active": true, "kinetic_energy": "O 100%"}, {"frequency_cm-1": 276, "symmetry": "A1u", "relative_intensity": null, "raman_active": false, "kinetic_energy": "Zr 82%, O 18%"}, {"frequency_cm-1": 291, "symmetry": "Eu (⊥ c)", "relative_intensity": 16, "raman_active": false, "kinetic_energy": "Zr 96%"}, {"frequency_cm-1": 297, "symmetry": "A2g", "relative_intensity": null, "raman_active": false, "kinetic_energy": "O 97%"}, {"frequency_cm-1": 302, "symmetry": "A1u", "relative_intensity": null, "raman_active": false, "kinetic_energy": "O 82%, Zr 18%"}, {"frequency_cm-1": 333, "symmetry": "Eg", "relative_intensity": null, "raman_active": true, "kinetic_energy": "O 99%"}, {"frequency_cm-1": 463, "symmetry": "A2u (∥ c)", "relative_intensity": 52, "raman_active": false, "kinetic_energy": "O 98%", "motion": "stretches Zr–O"}, {"frequency_cm-1": 489, "symmetry": "Eu (⊥ c)", "relative_intensity": 93, "raman_active": false, "kinetic_energy": "O 98%", "motion": "stretches Zr–O"}, {"frequency_cm-1": 538, "symmetry": "Eg", "relative_intensity": null, "raman_active": true, "kinetic_energy": "O 100%", "motion": "stretches Zr–O"}, {"frequency_cm-1": 781, "symmetry": "A2g", "relative_intensity": null, "raman_active": false, "kinetic_energy": "O 100%", "motion": "stretches Zr–O"}]}}, "ground_state": {"method": "r²SCAN", "program": "dft", "energy_above_hull_meV_per_atom": 50, "magnetic_order": "none"}, "notes_on_the_results": {"notes": ["The second strongest line, at 30 cm⁻¹, is 97% as strong as the strongest, so a small error could make them change places. No line or strength counts as a value, since the structure is unstable.", "The Born charges, as means over directions and each element's atoms, are 3.64 for Pb, 5.93 for Zr and −3.19 for O. A line's dipole needn't follow from the mean Born charges, since their principal values run from −4.55 to −2.30 for O.", "An imaginary frequency means that in r²SCAN the crystal would distort along that vibration. Moving the atoms along the vibration at 80i cm⁻¹ would lower the space group to R3c.", "The remaining notes are on the crystal's structure and ground state.", "Another structure of this formula, a measured one (COD 2003071) in space group Pbam, lies 16 meV per atom below the crystal."]}, "run_times": {"this_property": ["r²SCAN DFPT Γ-point phonons, permittivity and Born charges with their ground state (10 atoms, 4×4×4 k-mesh, further k-points of its own for the field's response): 18 s on 16 vCPUs (AMD EPYC)."]}}